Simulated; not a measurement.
{"formula": "CuCrIrO6", "space_group": "P-31c", "property": "magnetic ground state among collinear orders", "method": {"name": "r²SCAN", "program": "dft", "known_error": "On oxides and halides that come out as metals without a U in our tests, it told rightly whether a magnet has a net moment or is an antiferromagnet in 25 of 44, and gave moments to 32 of 38 that have no magnetic order. Its competing phases and elements may have used any of our builds. Put on one zero, their energies agreed within 0.13 meV per atom in nine of ten, but about one magnetic run in fifty ended in another state."}, "notes": ["The moments are spins alone, and a site's is that within a sphere whose radius is about 0.4 of its atom's shortest bond. That holds only a third to three quarters of a 4d or 5d ion's spin.", "The values with spin–orbit coupling rest on a further run, with no atom moved and the spins started along c. All the others leave it out.", "r²SCAN binds monovalent Cu in oxides too weakly against divalent Cu and the metal, by about 0.1 eV for each Cu atom in our test against measurement. So it makes Cu₂O unstable against CuO and Cu, though the real one is stable.", "Plain r²SCAN's moments in the antiferromagnetic metals that we tested were about right where the measured ones are large, but 1 to 2 μB too high where those are about 2 μB or less. Plain r²SCAN also gives moments, small or large, to many metals that have no magnetic order.", "Without a U, r²SCAN can turn an insulating oxide or halide with moments into a metal.", "The magnetic orders were compared without spin–orbit coupling, which is strong on Ir, and can change which is lowest."], "caution": "Some of these results are doubtful; see the notes after them.", "structure": {"cell": {"a": 4.945, "c": 8.656}, "sites": [["Cu", "2b", 0, 0, 0], ["Cr", "2c", "1/3", "2/3", 0.25], ["Ir", "2d", "2/3", "1/3", 0.25], ["O", "12i", -0.006, 0.3495, 0.63]], "relaxed_in": "r²SCAN", "starting_structure": "a calculated one from the Alexandria database"}, "values": {"magnetic_order": "antiferromagnetic", "kind_of_order_is_decided_in_this_method": true, "net_moment_μB_per_formula_unit": 0.0, "site_moments_μB": {"Cu": [0.61, -0.61], "Cr": [1.6, -1.6], "Ir": [0.74, -0.74], "O": [0.22, -0.22, 0.16, -0.16, 0.0]}, "with_spin_orbit": {"sizes_of_spin_moments_μB": {"Cu": 0.61, "Cr": 1.59, "Ir": 0.66, "O": {"from": 0.02, "to": 0.21}}}, "without_it_on_the_same_k_points": {"sizes_of_spin_moments_μB": {"Cu": 0.61, "Cr": 1.6, "Ir": 0.74, "O": {"from": 0.01, "to": 0.22}}}, "list_of_orders": [{"order": "spins opposed in all of the Cr–Ir pairs at 2.83 Å, half of the Cr–Cu pairs at 3.56 Å and all of the Cr–Ir pairs at 4.32 Å", "energy_meV_per_magnetic_atom": -42}, {"order": "Cr opposed to Cu and Ir (spins opposed in all of the Cr–Ir pairs at 2.83 Å, all of the Cr–Cu pairs at 3.56 Å and all of the Cr–Ir pairs at 4.32 Å) (0.8 μB on Cu)", "energy_meV_per_magnetic_atom": -36}, {"order": "spins opposed in all of the Cr–Ir pairs at 2.83 Å, half of the Cr–Cu pairs at 3.56 Å and none of the Cr–Ir pairs at 4.32 Å (0.6 μB on Ir)", "energy_meV_per_magnetic_atom": -24}, {"order": "the ground state's order (spins opposed in 2/3 of the Cr–Ir pairs at 2.83 Å, 2/3 of the Cr–Cu pairs at 3.56 Å and none of the Cr–Ir pairs at 4.32 Å)", "energy_meV_per_magnetic_atom": -22}, {"order": "parallel spins on Cu and Cr with Ir opposed (0.5 μB on Cu and 0.5 μB on Ir)", "energy_meV_per_magnetic_atom": 0}]}, "ground_state": {"method": "r²SCAN", "program": "dft", "energy_above_hull_meV_per_atom": 154}, "notes_on_the_results": {"notes": ["By their coarse meshes of k-points, the list's energies can be several meV off.", "Spins are opposed in 2/3 of the Cr–Ir pairs at 2.86 Å and in 2/3 of the Cr–Cu pairs at 3.58 Å. The spins form alternating (110) layers, 2.5 Å apart.", "This is the lowest state found from 34 collinear starts. The list's distances and energies, per Cu or Cr or Ir atom, are from rougher runs with fewer k-points, on the structure relaxed from parallel spins. With the two compared states relaxed and with the full k-points, this state lies 47 meV per Cu or Cr or Ir atom below the state whose large Cu and Cr spins are parallel. The order that is lowest in the list ends 0.5 meV per Cu or Cr or Ir atom above this one. The list leaves out further states, from −10.2 up.", "In its magnetic order, a distortion strains the crystal by up to 3.0% and shifts atoms by up to 0.10 Å, which is averaged out in the structure that is given. Before that averaging, Cu has 6 O (2 at 1.97, 2 at 2.06 and 2 at 2.19 Å); Cr has 6 O (2 at 1.84, 2 at 1.90 and 2 at 1.93 Å); Ir has 6 O (2 at 1.91 and 4 at 1.94 Å).", "Spin–orbit coupling takes the ground state's density of states at the Fermi level from 0.17 to 0.23 per eV per atom."]}}